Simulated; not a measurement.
{"formula": "RbTlNpF6", "space_group": "P-31c", "property": "relaxed structure and formation energy", "method": {"name": "r²SCAN", "program": "dft", "known_error": "On compounds of Pa to Cm in our tests, with or without rVV10, it missed over 50 measured formation enthalpies by 0.07 to 0.08 eV per atom and 147 volumes by 2.2% on average."}, "notes": ["A learned potential took the relaxation's first steps, and DFT finished it. No distortion of lower symmetry was looked for, except any that an order of spins or orbitals brings, so the crystal may be unstable against one.", "The values with spin–orbit coupling rest on a further run, with no atom moved and the spins started along c. All the others leave it out. With Pa to Cm we haven't tested the coupling's effect on the formation energy against measurement, and it can differ much between functionals and between programs.", "The hull is built from a list of measured and predicted phases of these elements, in the same method. Most of those were relaxed by a learned potential and then loosely by DFT, which in a few left the potential's cell as it was.", "In our tests the cohesive energies of Th to Cm missed by up to 1 eV per atom.", "Without spin–orbit coupling, which lowers free atoms of Tl, Pb, Bi and Po, the cohesive energy is too high.", "The formation energy is relative to bcc Rb, hcp Tl, α-Np and F₂ molecules.", "Our list of phases has no other structure of this formula, so none was compared.", "A partly filled 5f shell has several states in r²SCAN, and a calculation can end in one that is up to 0.1 eV per atom above the lowest, with another gap and another ranking of the magnetic orders.", "The moments on neptunium are the spins alone, without the orbital moment, which opposes the spin and is usually as large or larger. The real moments on neptunium, and their order, may be quite different, or they may vanish.", "Neptunium has no stable isotope, so this crystal is radioactive.", "Its gap is called direct or indirect in the zone of the magnetic cell, which is twice as large as the crystal's primitive cell and folds its bands. r²SCAN puts the filled 5f levels of neptunium too high and the empty ones too low, so the real gap may be much wider than r²SCAN's, as it was by 1.5 to 2 eV in our tests of three dioxides.", "With spin–orbit coupling a gap in r²SCAN is usually too narrow, so it needn't be nearer the real one than the gap without.", "r²SCAN can choose the wrong magnetic order, or give one to a crystal that really has none."], "caution": "Some of these results are doubtful; see the notes after them.", "values": {"formation_energy_eV_per_atom": -3.309, "energy_above_hull_meV_per_atom": 60, "cohesive_energy_eV_per_atom": 4.69, "band_gap_eV": 1.99, "gap_is_direct": true, "least_direct_gap_eV": 1.99, "density_g_per_cm3": 5.63, "volume_Å3_per_atom": 21.0, "magnetic_order": "antiferromagnetic", "kind_of_order_is_decided_in_this_method": true, "net_moment_μB_per_formula_unit": 0.0, "formation_energy_with_spin_orbit_eV_per_atom": -3.286, "band_gap_with_spin_orbit_eV": 1.89, "dimensions_of_bonding": 3, "is_polar": false, "nearest_neighbours_Å": {"Np–F": 2.17, "Tl–F": 2.79, "Rb–F": 2.86}, "neighbours": {"Rb": "6 F at 2.86 Å", "Tl": "6 F at 2.79 Å", "Np": "6 F at 2.17 Å [NpF₆ octahedron, angles 85 to 94°]", "F": "1 Np at 2.17 Å, 1 Tl at 2.79 Å and 1 Rb at 2.86 Å"}, "lowest_mixture_of_other_formulas": [{"formula": "Tl2NpF6", "space_group": "Cmcm", "share_of_atoms": 0.5, "formation_energy_eV_per_atom": -3.109, "structure_is_from": "the Materials Project"}, {"formula": "Rb2NpF6", "space_group": "Cmcm", "share_of_atoms": 0.5, "formation_energy_eV_per_atom": -3.629, "structure_is_by_analogy": true}], "energy_above_that_mixture_meV_per_atom": 60}, "structure": {"cell": {"a": 6.937, "c": 9.07}, "sites": [["Rb", "2c", "1/3", "2/3", 0.25], ["Tl", "2b", 0, 0, 0], ["Np", "2d", "2/3", "1/3", 0.25], ["F", "12i", 0.0715, 0.3997, 0.6218]], "relaxed_in": "r²SCAN", "before_relaxation": {"source": "a calculated one from the Alexandria database", "space_group": "P-31c", "cell": {"a": 6.966, "c": 9.542}, "sites": [["Rb", "2c", "1/3", "2/3", 0.25], ["Tl", "2b", 0, 0, 0], ["Np", "2d", "2/3", "1/3", 0.25], ["F", "12i", 0.0728, 0.4008, 0.6275]]}}, "notes_on_the_results": {"notes": ["Through its 6 F, Tl shares corners with 6 Np. Through its 6 F, Np shares corners with 6 Tl. That count leaves out Rb.", "Its band edges weren't searched for again with spin–orbit coupling, so its gap with that may be too wide."]}, "run_times": {"relaxation_and_ground_state": ["The learned potential PET-OMat, first guess at the structure, which DFT may not use (18 atoms): 6 s on 4 vCPUs (AMD EPYC).", "r²SCAN single point, 4 runs (18 atoms): from 24 s (81 k-points, light settings) to 1.8 min (81 k-points, spin-polarised, light settings) on 4 vCPUs (Intel Xeon), summing to 4.4 min.", "r²SCAN single point, 10 runs (spin-polarised): from 13 s (18 atoms, 100 k-points, light settings) to 5.5 min (36 atoms, 48 k-points, light settings) on 16 vCPUs (Intel Xeon), summing to 17 min.", "r²SCAN relaxation, 6 runs (spin-polarised): from 46 s (18 atoms, 144 k-points, 2 steps) to 5.2 min (36 atoms, 12 k-points, 11 steps) on 16 vCPUs, summing to 14 min.", "r²SCAN single point with band energies, 3 runs (36 atoms, spin-polarised): from 77 s (12 k-points, bands at 13 k-points) to 3.4 min (48 k-points, bands at 57 k-points) on 16 vCPUs (Intel Xeon), summing to 7.7 min.", "r²SCAN+SOC single point with band energies (36 atoms, 12 k-points, bands at 13 k-points): 26 min on 16 vCPUs (Intel Xeon).", "Together these used 17 vCPU-hours."]}}